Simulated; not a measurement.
{"formula": "Cs3BiSe3", "space_group": "P2_13", "property": "lattice thermal conductivity", "of": {"temperature_K": 600}, "method": {"name": "the phonons' Boltzmann equation with three-phonon, four-phonon and isotope scattering, and wave-like tunnelling between branches, on forces from r²SCAN+rVV10", "program": "The DFT code, phono3py 4.13 and FourPhonon 1.3, with our own scripts for the force constants", "known_error": "In our tests near 300 K, some in PBEsol, crystals that were too anharmonic for this method or had imaginary modes came out at 0.3 to 4 times the measured value."}, "notes": ["The crystal is taken as perfectly ordered, and any mixing of its elements on one kind of site, as in a solid solution, would usually lower the conductivity, and greatly if their masses differ widely.", "An element's sites are numbered in the order in which the structure lists them.", "Wavevectors q are in the reciprocal axes of the conventional cell.", "The vibrations are calculated without spin–orbit coupling, which can shift them with such heavy atoms.", "The remaining notes are on the crystal's structure and ground state.", "Without spin–orbit coupling, the gap in r²SCAN+rVV10 of a compound of Pb, Bi or Po can be far wider than the real one, as it is in PbTe and Bi₂Te₃.", "With spin–orbit coupling a gap in r²SCAN+rVV10 is usually too narrow, so it needn't be nearer the real one than the gap without."], "caution": "Some of these results are doubtful; see the notes after them.", "values": {"conductivity_W_per_m_K": null}, "structure": {"cell": {"a": 10.538}, "sites": [["Cs", "4a", 0.0674, 0.0674, 0.0674], ["Cs", "4a", 0.3126, 0.3126, 0.3126], ["Cs", "4a", 0.8239, 0.8239, 0.8239], ["Bi", "4a", 0.5322, 0.5322, 0.5322], ["Se", "12b", 0.0028, 0.2077, 0.3915]], "relaxed_in": "r²SCAN+rVV10", "starting_structure": "a calculated one from the Materials Project"}, "ground_state": {"method": "r²SCAN+rVV10", "program": "dft", "energy_above_hull_meV_per_atom": 0, "magnetic_order": "none"}, "notes_on_the_results": {"notes": ["The conductivity isn't settled, since in displacements as large as thermal motion's at 600 K the cubic forces are 40.1% of the harmonic ones, and we trust force constants of the lattice at rest only up to 30%. The fitted force constants give no imaginary phonon.", "Its phonons' widths are on average 14.9% of their frequencies, where we trust this perturbation theory only up to 8%. Without four-phonon scattering, whose calculated rates are unsure once they are so high, the mean width would be 9.0%. The solution itself came to 0.16 W/(m K), as a mean over directions. That and the figures below may be far off, and count as no values. In our tests, crystals that were too anharmonic mostly came out at 0.4 to 0.9 times their measured conductivities, but CuI at 4 times. The force constants were fitted to the forces in 50 randomly displaced supercells, with Born charges found by perturbation theory with r²SCAN.", "The heat capacity is 0.99 MJ/(m³ K). In displacements as large as classical thermal motion's, the cubic forces are 40% of the harmonic ones. The strongest bonds set that figure, which says little of a loosely held atom. Over all the modes, most of which carry little heat, the phonons' widths are on average 14.9% of their frequencies, and would be 9.0% without four-phonon scattering. Four-phonon collisions make 21% of the scattering of those that carry the heat.", "Half of the heat is carried by phonons below 13 cm⁻¹, and nine tenths below 51, in a spectrum that reaches 198 and whose widest gap runs from 119 to 172. Half is carried by free paths of over 5.6 nm, in modes that hold 0.46% of the heat capacity. Half is carried by phonons that are faster than 0.96 km/s, and half by those that live longer than 3.6 ps. These medians follow whichever modes still carry the heat, so more scattering can raise them.", "By frequency, in steps of 10 cm⁻¹ from zero, the shares of the heat are 32, 46, 8, 2, 1, 2 and 4%, with 4% above 70. By branch, counted from the lowest at each wavevector, the first 6 carry 35, 23, 20, 3, 1 and 1%, and the other 78 together 17%.", "These are the 8 modes with the largest shares of the heat on this mesh of 125 wavevectors, each with its number of equivalent wavevectors, its frequency, speed and lifetime, and their joint share: branch 1 at q = (1/5, 0, 0), ×6, 6 cm⁻¹, 0.99 km/s, 23 ps, 12.7%; branch 1 at q = (1/5, 1/5, 0), ×12, 9 cm⁻¹, 0.93 km/s, 12 ps, 9.9%; branch 2 at q = (1/5, 0, 0), ×6, 7 cm⁻¹, 1.0 km/s, 16 ps, 9.6%; branch 3 at q = (1/5, 1/5, 0), ×12, 17 cm⁻¹, 1.6 km/s, 3.6 ps, 9.6%; branch 3 at q = (1/5, 0, 0), ×6, 13 cm⁻¹, 1.9 km/s, 4.1 ps, 8.2%; branch 2 at q = (1/5, 1/5, 0), ×12, 11 cm⁻¹, 1.1 km/s, 3.3 ps, 4.1%; branch 1 at q = (2/5, 1/5, 1/5), ×24, 16 cm⁻¹, 0.86 km/s, 2.4 ps, 2.6%; branch 1 at q = (1/5, 1/5, 1/5), ×8, 13 cm⁻¹, 1.1 km/s, 3.3 ps, 2.1%. The modes nearest Γ also stand for the longer waves that the mesh misses, so their shares, and those of the lowest frequencies, depend on the mesh. The four-phonon rates are sampled at random, so the lifetime and share of a mode that is scattered mostly that way can be far off.", "It would be 12% higher without four-phonon scattering, the same with one isotope of each element, and the same by relaxation times. Tunnelling between modes gives 66% of it, or 0.11 W/(m K), which is left out of the shares of the heat above. Our own correction for the longest sound waves, which phono3py's mesh samples poorly, gives 8% of the conductivity. In grains of 100 nm, whose walls scatter every phonon, it is 0.16 W/(m K), or 100% as much. That includes 0.11 W/(m K) of tunnelling, which was calculated again with the walls' scattering added to the modes' widths. Of the heat in those grains, tunnelling aside, half is carried below 13 cm⁻¹ and nine tenths below 55, and the lowest three branches carry 76%. Tunnelling isn't calculated again for the mean values without four-phonon scattering and with one isotope of each element, but is held at 0.11 W/(m K).", "By the fitted force constants, the lowest optical mode at Γ is 20 cm⁻¹, with 44% of its kinetic energy on Bi, 29% on Se and 27% on Cs (16% on Cs1); and the lowest mode of the waves that double the cell, at X, is 15 cm⁻¹, moving the atoms mostly across the wavevector, with 40% of its kinetic energy on Cs (14% on Cs3 and 14% on Cs1), 31% on Bi and 29% on Se. Under 40 cm⁻¹ the fit can be off by tens of cm⁻¹, and can hide a weak instability. A mode can be low because its atoms are heavy, so these shares needn't show which atom is held most loosely.", "At 600 K its phonons are strongly damped. Heat then also shifts their frequencies, which is left out, and can change the value by a third or more.", "A separate calculation of its harmonic spectrum, by frozen waves, found no imaginary mode at its own wavevectors.", "The remaining notes are on the crystal's structure and ground state.", "The ground state's band edges weren't searched for again with spin–orbit coupling, so its gap with that may be too wide."]}, "run_times": {"this_property": ["Drawing of randomly displaced supercells: 2 s on 4 vCPUs (AMD EPYC).", "r²SCAN+rVV10 single point, 54 runs: from 23 s (84 atoms, 4 k-points) to 2.3 min (140 atoms, 4 k-points) on 16 vCPUs, summing to 51 min.", "r²SCAN DFPT permittivity and Born charges with their ground state (28 atoms, 3×3×3 k-mesh, further k-points of its own for the field's response): 32 s on 16 vCPUs (AMD EPYC).", "phono3py and FourPhonon, phonon Boltzmann transport with three-phonon scattering and randomly sampled four-phonon processes, after a fit of force constants to given forces (28 atoms, 125 three-phonon q-points): 2.8 min on 16 vCPUs (AMD EPYC).", "Together these used 15 vCPU-hours."]}}